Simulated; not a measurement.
{"material": "amorphous Zr₇₄Hf₂₀Si₆ oxide", "family": "amorphous high-κ oxides", "design": {"base": "Zr", "second": "Si", "second_percent": 6, "third": "Hf", "third_percent": 20, "fourth": null, "fourth_percent": 0, "nitrogen": 0}, "nominal_atomic_percent": {"Hf": 6.67, "O": 66.67, "Si": 2.0, "Zr": 24.67}, "method": "One cell of this glass, which learned potentials quenched from the melt and DFT then relaxed. One cell's values scatter about the glass's. Springs kept the hot anions from pairing. So fast a quench leaves more disorder than a real glass has, and the composition may really crystallise or unmix. VASP then calculated the cells in r²SCAN+rVV10 at one k-point, without spin. A cell counts as relaxed if no force is over 0.15 eV/Å. A learned potential proposes how the ions follow a strain or a field, and directions in which it slides are pinned. That can leave one cell's modulus a fifth too high. The moduli are Voigt's averages, an upper bound. Neighbours are counted within 1.32 times the cation's usual distance to its three nearest anions, and their means are over the cations. The mean bond length averages each kind of bond's median. The formation energy is from the elements' crystals and molecules, whose runs had their own cutoff and k-meshes, with no correction. The electrons' responses are plain r²SCAN's. The spectrum is of independent electrons on a finer mesh, with the empty bands raised by HSE06's shift. Tauc's line is fitted where α is 30,000 to 200,000 per cm, and no gap is given where it ends well below the cells' lowest transitions. The index is at 633 nm, from ε∞ in a finite field, with that spectrum's dispersion.", "check_against_measurements": {"summary": "Against measurements on dense films and bulk glasses of oxides and oxynitrides, this method's mean error, and its root-mean-square error in a change, were: density 1% low and 5% (45 cases); Young's modulus 18% low and 21% (29 cases); index 1% high and 3% (34 cases); dielectric constant κ 3% low and 37% (76 cases); Tauc gap 13% low and 23% (31 cases, and 1 with no value). Over amorphous materials of all sorts, they were 1% high and 2% for 50 bond lengths, and 1% high and 13% for 53 coordination numbers. No formation energy or thermal conductivity was compared.", "properties": {"density": {"bar": "met", "least_change_taken_as_resolved": "12%"}, "Young's modulus": {"bar": "missed, with an error in a change of 21% (23% among films), against a bar of 11% and 64% for predicting no change", "least_change_taken_as_resolved": "26%"}, "refractive index": {"bar": "missed, with an error in a change of 4.1% among films, against a bar of 3.5% and 19% for predicting no change", "least_change_taken_as_resolved": "7%"}, "dielectric constant κ": {"bar": "missed, with an error in a change of 37% (45% among films), against a bar of 15% and 90% for predicting no change", "least_change_taken_as_resolved": "57%"}, "Tauc gap": {"bar": "missed, with an error in a change of 23%, against a bar of 9% and 39% for predicting no change", "least_change_taken_as_resolved": "26%"}, "mean bond length": {"bar": "missed, with an error in a change of 2.7% among films, against a bar of 2% and 22% for predicting no change", "least_change_taken_as_resolved": "4%"}, "mean coordination number": {"bar": "missed, with an error in a change of 13% (15% among films), against a bar of 10% and 69% for predicting no change", "least_change_taken_as_resolved": "17%"}}}, "known_limit": "In the comparison with measurements, five of nine films with much La or Zr had a calculated κ of 1.6 to 1.8 times the measured one, though two of LaLuO₃ had a third too little. So a rise in κ that comes from adding either may not be real.", "atoms_in_the_cell": {"Hf": 7, "O": 68, "Si": 2, "Zr": 25}, "density_g_per_cm3": 6.081, "youngs_modulus_gpa": 139.808, "mean_coordination": 6.353, "mean_bond_length_angstrom": 2.102, "formation_energy_ev_per_atom": -3.633, "static_dielectric_constant": 19.26, "refractive_index": 2.125, "tauc_gap_ev": 5.231, "bulk_modulus_gpa": 118.535, "shear_modulus_gpa": 53.631, "electronic_dielectric_constant": 4.37, "hse06_gap_between_levels_at_gamma_ev": 5.298, "failures": [], "structure_from_the_learned_potential": {"cubic_cell_side_angstrom": 10.85, "positions_angstrom": {"Hf": [[5.413, 10.664, 2.903], [5.894, 2.638, 1.299], [9.392, 7.525, 5.685], [3.574, 7.282, 2.771], [10.507, 9.3, 0.493], [2.816, 10.714, 0.936], [6.929, 10.668, 6.111]], "O": [[6.639, 5.283, 7.567], [2.758, 5.925, 4.095], [0.415, 8.669, 6.139], [9.23, 2.101, 1.954], [3.383, 0.148, 2.954], [0.86, 10.063, 2.01], [7.015, 7.375, 9.42], [9.505, 5.403, 2.835], [0.175, 6.453, 4.764], [4.714, 8.791, 3.714], [6.995, 4.138, 1.717], [7.33, 1.493, 0.121], [3.812, 10.524, 9.722], [7.044, 7.052, 1.605], [9.912, 1.602, 10.351], [0.854, 5.777, 7.379], [1.717, 1.655, 1.266], [4.03, 3.522, 1.667], [3.739, 8.848, 1.138], [7.737, 2.989, 8.124], [7.826, 7.22, 4.23], [4.001, 4.477, 8.641], [9.051, 5.415, 5.961], [5.285, 1.428, 7.931], [4.139, 6.429, 0.85], [7.494, 1.691, 5.661], [1.238, 4.23, 1.844], [6.043, 5.02, 10.034], [6.611, 9.678, 10.08], [3.122, 5.269, 6.437], [6.421, 9.421, 1.733], [1.758, 7.134, 1.64], [5.888, 9.541, 7.528], [7.962, 0.296, 8.0], [7.387, 10.327, 4.055], [2.223, 2.511, 6.901], [5.083, 0.274, 5.094], [9.644, 9.657, 9.497], [1.789, 0.262, 4.955], [0.163, 7.389, 10.403], [10.385, 4.884, 0.104], [4.34, 7.814, 9.578], [8.985, 10.488, 1.227], [3.314, 10.685, 6.915], [6.472, 4.702, 4.82], [0.142, 3.645, 8.864], [0.026, 0.454, 7.543], [2.088, 8.454, 4.058], [9.652, 7.899, 1.649], [5.125, 2.654, 10.232], [9.667, 7.642, 7.912], [4.829, 0.674, 1.0], [5.21, 3.384, 6.439], [1.478, 9.666, 10.491], [8.607, 3.459, 4.247], [2.156, 5.72, 9.896], [3.693, 2.923, 4.408], [9.864, 2.791, 6.522], [6.45, 1.594, 2.917], [2.004, 8.275, 8.427], [5.101, 6.003, 3.312], [2.353, 3.227, 10.069], [8.615, 5.387, 9.19], [9.669, 8.835, 4.083], [10.131, 0.68, 4.475], [0.897, 3.114, 4.355], [8.179, 9.057, 6.446], [3.543, 8.118, 6.248]], "Si": [[8.82, 1.182, 0.704], [7.084, 5.798, 9.054]], "Zr": [[4.04, 1.713, 6.261], [10.473, 5.862, 9.061], [7.724, 3.833, 6.162], [5.716, 3.476, 8.44], [3.963, 9.106, 8.052], [7.152, 5.54, 3.061], [10.294, 4.581, 4.48], [1.929, 6.843, 5.796], [2.094, 4.24, 8.066], [7.908, 9.047, 8.528], [5.579, 0.547, 9.806], [3.406, 9.74, 4.991], [0.485, 9.835, 3.927], [8.387, 1.502, 3.76], [3.849, 4.644, 10.684], [8.028, 8.603, 2.781], [0.312, 9.25, 8.07], [2.362, 2.848, 2.766], [10.849, 6.162, 1.52], [0.581, 3.116, 0.059], [9.345, 1.784, 8.284], [0.573, 1.635, 5.863], [2.462, 7.642, 10.521], [5.763, 8.036, 0.3], [4.396, 4.77, 4.909]]}}, "structure_relaxed_by_dft": {"cubic_cell_side_angstrom": 10.847, "positions_angstrom": {"Hf": [[5.415, 10.671, 2.9], [5.893, 2.638, 1.301], [9.377, 7.528, 5.682], [3.569, 7.281, 2.769], [10.52, 9.284, 0.499], [2.826, 10.705, 0.923], [6.923, 10.674, 6.131]], "O": [[6.627, 5.282, 7.573], [2.761, 5.933, 4.113], [0.407, 8.677, 6.138], [9.235, 2.093, 1.963], [3.385, 0.146, 2.952], [0.874, 10.049, 2.01], [7.001, 7.379, 9.413], [9.498, 5.396, 2.844], [0.173, 6.463, 4.761], [4.717, 8.789, 3.703], [7.003, 4.135, 1.713], [7.328, 1.48, 0.139], [3.817, 10.529, 9.721], [7.045, 7.056, 1.597], [9.909, 1.578, 10.36], [0.824, 5.748, 7.369], [1.719, 1.648, 1.264], [4.028, 3.52, 1.655], [3.731, 8.842, 1.141], [7.738, 2.989, 8.117], [7.825, 7.228, 4.222], [3.99, 4.446, 8.63], [9.039, 5.427, 5.97], [5.297, 1.424, 7.908], [4.128, 6.426, 0.847], [7.491, 1.696, 5.665], [1.233, 4.227, 1.851], [6.017, 5.024, 10.039], [6.627, 9.679, 10.087], [3.104, 5.255, 6.45], [6.421, 9.43, 1.727], [1.757, 7.126, 1.639], [5.886, 9.559, 7.554], [7.973, 0.297, 7.997], [7.383, 10.333, 4.056], [2.222, 2.502, 6.892], [5.081, 0.278, 5.091], [9.66, 9.649, 9.508], [1.797, 0.266, 4.946], [0.167, 7.39, 10.406], [10.408, 4.883, 0.083], [4.331, 7.82, 9.58], [8.99, 10.469, 1.246], [3.316, 10.677, 6.91], [6.476, 4.729, 4.814], [0.109, 3.583, 8.854], [0.026, 0.469, 7.538], [2.091, 8.452, 4.059], [9.653, 7.888, 1.655], [5.141, 2.642, 10.222], [9.665, 7.646, 7.912], [4.835, 0.671, 1.001], [5.227, 3.386, 6.42], [1.485, 9.662, 10.472], [8.606, 3.461, 4.243], [2.151, 5.714, 9.866], [3.691, 2.933, 4.408], [9.867, 2.808, 6.496], [6.444, 1.609, 2.927], [2.002, 8.261, 8.405], [5.095, 5.998, 3.298], [2.343, 3.225, 10.064], [8.6, 5.384, 9.213], [9.662, 8.842, 4.089], [10.126, 0.667, 4.484], [0.898, 3.11, 4.353], [8.147, 9.039, 6.445], [3.56, 8.107, 6.241]], "Si": [[8.821, 1.166, 0.713], [7.07, 5.799, 9.062]], "Zr": [[4.034, 1.722, 6.251], [10.455, 5.881, 9.05], [7.71, 3.836, 6.148], [5.712, 3.473, 8.425], [3.956, 9.094, 8.043], [7.158, 5.551, 3.046], [10.293, 4.579, 4.502], [1.923, 6.84, 5.817], [2.076, 4.225, 8.067], [7.917, 9.056, 8.53], [5.595, 0.548, 9.793], [3.413, 9.738, 4.985], [0.488, 9.825, 3.929], [8.379, 1.5, 3.766], [3.848, 4.638, 10.674], [8.032, 8.62, 2.776], [0.321, 9.281, 8.07], [2.362, 2.846, 2.771], [10.844, 6.145, 1.529], [0.574, 3.097, 0.067], [9.369, 1.837, 8.285], [0.574, 1.633, 5.848], [2.459, 7.63, 10.518], [5.765, 8.043, 0.3], [4.405, 4.787, 4.917]]}}, "run_times": ["melt and quench on the learned potential PET-MAD-S 1.6 (with VASP's single points, to correct its pressure), 6 runs (99 to 102 atoms): 6,125 to 12,467 s each on 4 vCPUs (AMD EPYC, Intel Xeon).", "r²SCAN+rVV10 relaxation in VASP, 6 runs (99 to 102 atoms): 270 to 744 s each on 16 vCPUs (AMD EPYC, Intel Xeon).", "r²SCAN response to a field in VASP, 4 runs (99 to 102 atoms): 1,592 to 3,982 s each on 16 vCPUs (AMD EPYC, Intel Xeon).", "r²SCAN+rVV10 force constants in VASP, 4 runs (99 to 102 atoms): 580 to 744 s each on 16 vCPUs (AMD EPYC, Intel Xeon).", "r²SCAN+rVV10 elastic constants in VASP, 6 runs (99 to 102 atoms): 766 to 1,335 s each on 16 vCPUs (AMD EPYC, Intel Xeon).", "HSE06 levels in VASP, 4 runs (99 to 102 atoms): 203 to 303 s each on 16 vCPUs (AMD EPYC, Intel Xeon).", "r²SCAN optical spectrum in VASP, 4 runs (99 to 102 atoms): 577 to 1,104 s each on 16 vCPUs (AMD EPYC)."]}